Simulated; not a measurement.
{"formula": "Mg4Ir2InGe", "space_group": "P-6m2", "property": "Bader charges", "method": {"name": "r²SCAN, with Bader's analysis of the density", "program": "our DFT code", "known_error": "In our tests on over 100 crystals, our DFT code's and VASP's mean charges of an element differed by 0.01 e in the median, and by about 0.3 e at most, in perchlorates, where our DFT code's match a calculation with all the electrons."}, "notes": ["Sites are numbered by element in the order of the structure's list, and are given only where an element's atoms differ by 0.05 e or more.", "A Bader charge is not an oxidation state: in a salt it's usually smaller, and in an alloy it also counts how the atoms share the space.", "Our own script averages the atoms' charges, and gives any maximum of the density on a bond between two like atoms of a non-metal or metalloid to those atoms.", "Electrons between the atoms, as in an electride, count as an atom's unless the density has a maximum there.", "The values leave out spin–orbit coupling."], "structure": {"cell": {"a": 4.454, "c": 8.52}, "sites": [["Mg", "2g", 0, 0, 0.3311], ["Mg", "2h", "1/3", "2/3", 0.1714], ["Ir", "1a", 0, 0, 0], ["Ir", "1d", "1/3", "2/3", 0.5], ["In", "1e", "2/3", "1/3", 0], ["Ge", "1f", "2/3", "1/3", 0.5]], "relaxed_in": "r²SCAN", "starting_structure": "a calculated one from the Open Quantum Materials Database"}, "values": {"mean_charges_e": {"Mg": 1.54, "Ir": -2.94, "In": 0.0, "Ge": -0.31}, "charges_of_unlike_sites_e": {"Ir1": -3.11, "Ir2": -2.76}, "mean_basin_volumes_Å3": {"Mg": 6.5, "Ir": 37.6, "In": 22.6, "Ge": 22.5}}, "ground_state": {"method": "r²SCAN", "program": "our DFT code", "energy_above_hull_meV_per_atom": 58, "magnetic_order": "none"}, "run_times": {"this_property": ["Our DFT code, r²SCAN single point with Bader charges (8 atoms, 726 k-points): 27 s on 4 vCPUs (AMD EPYC)."]}}